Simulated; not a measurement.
{"formula": "RuPSe", "space_group": "P2_1/c", "property": "Seebeck coefficient against doping and temperature", "of": {"carriers": "holes"}, "method": {"name": "Boltzmann equation at a constant relaxation time, on HSE06's bands with spin–orbit coupling, as our own script fitted them to its levels and r²SCAN's", "program": "The DFT code and BoltzTraP2 26.3.1", "known_error": "In our tests on 16 doped crystals with gaps under 1 eV in r²SCAN, it missed 66 measured coefficients by 20 μV/K in the median, and nine in ten by under 70."}, "notes": ["BoltzTraP2 interpolated the bands from 428 k-points that symmetry leaves distinct, and misses further points near the edges by about 1 meV.", "Each mass is that of one parabolic band with as many holes and the same conductivity or Seebeck coefficient. Those are of the holes alone, and count the undoped crystal's own among them.", "The values without an axis are for grains of all orientations side by side. In so low a symmetry the axes are the conductivity's principal ones, which are found anew at each doping and temperature.", "While one sign of carrier conducts, the coefficient depends on how the relaxation time changes with energy, and not on its length. The second set of values has scattering in proportion to the density of states, which in doped crystals missed measurements by more, nearly always falling short, and sometimes had the wrong sign.", "Doping only moves the Fermi level in the static crystal's bands, which is crude at 10²¹ per cm³. Phonon drag and polarons are left out, and whether the crystal can be so doped or so heated isn't calculated."], "caution": "Some of these results are doubtful; see the notes after them.", "values": {"net_doping_per_cm3": [1e+18, 1e+19, 1e+20, 1e+21], "seebeck_coefficient_microvolt_per_K": {"300 K": [469, 274, 108, 33], "600 K": [563, 368, 183, 75], "900 K": [345, 424, 244, 113]}, "seebeck_coefficient_with_scattering_by_density_of_states_microvolt_per_K": {"300 K": [414, 222, 68, -4], "600 K": [503, 307, 126, 3], "900 K": [425, 356, 170, 21]}, "seebeck_coefficient_by_axis_microvolt_per_K": {"best conducting": {"300 K": [469, 275, 109, 24], "600 K": [562, 366, 180, 51], "900 K": [370, 414, 229, 78]}, "second": {"300 K": [463, 269, 102, 51], "600 K": [558, 362, 180, 122], "900 K": [427, 443, 266, 173]}, "third": {"300 K": [476, 282, 119, 50], "600 K": [580, 389, 207, 103], "900 K": [156, 445, 280, 143]}}, "conductivity_over_relaxation_time_1e18_per_ohm_m_s": {"300 K": [0.044, 0.43, 4.0, 27], "600 K": [0.039, 0.39, 3.7, 26], "900 K": [0.071, 0.35, 3.3, 25]}, "conductivity_over_relaxation_time_by_axis_1e18_per_ohm_m_s": {"best conducting": {"300 K": [0.09, 0.89, 8.3, 52], "600 K": [0.081, 0.8, 7.6, 49], "900 K": [0.14, 0.7, 6.6, 43]}, "second": {"300 K": [0.027, 0.27, 2.4, 15], "600 K": [0.023, 0.23, 2.1, 17], "900 K": [0.04, 0.21, 2.0, 18]}, "third": {"300 K": [0.013, 0.13, 1.3, 14], "600 K": [0.013, 0.13, 1.3, 14], "900 K": [0.036, 0.14, 1.3, 14]}}, "undoped_seebeck_coefficient_microvolt_per_K": {"600 K": 233, "900 K": 161}, "undoped_seebeck_coefficient_with_scattering_by_density_of_states_microvolt_per_K": {"600 K": 526, "900 K": 360}, "undoped_seebeck_coefficient_by_axis_microvolt_per_K": {"best conducting": {"600 K": 304, "900 K": 188}, "second": {"600 K": -128, "900 K": -36}, "third": {"600 K": 396, "900 K": 282}}, "undoped_conductivity_over_relaxation_time_1e18_per_ohm_m_s": {"600 K": 0.0023, "900 K": 0.058}, "undoped_conductivity_over_relaxation_time_by_axis_1e18_per_ohm_m_s": {"best conducting": {"600 K": 0.0044, "900 K": 0.11}, "second": {"600 K": 0.0014, "900 K": 0.034}, "third": {"600 K": 0.0012, "900 K": 0.031}}, "undoped_carriers_of_each_sign_per_cm3": {"600 K": 3.9e+16, "900 K": 1.1e+18}, "fermi_level_below_the_valence_band_top_eV": {"300 K": [-0.08, -0.01, 0.08, 0.34], "600 K": [-0.21, -0.09, 0.05, 0.32], "900 K": [-0.33, -0.19, 0.0, 0.29]}, "conductivity_mass_in_electron_masses": {"300 K": [0.65, 0.65, 0.7, 1.0], "600 K": [0.72, 0.73, 0.77, 1.1], "900 K": [0.82, 0.82, 0.86, 1.1]}, "seebeck_mass_in_electron_masses": {"300 K": [0.83, 0.83, 0.85, 1.1], "600 K": [0.87, 0.87, 0.89, 1.3], "900 K": [0.96, 0.96, 1.0, 1.4]}, "highest_power_factor_over_relaxation_time_1e10_W_per_m_K2_s": {"300 K": 4.8, "600 K": 15, "900 K": 32}, "doping_at_that_power_factor_per_cm3": {"300 K": 6e+19, "600 K": 1e+21, "900 K": 1e+21}, "seebeck_coefficient_at_that_power_factor_microvolt_per_K": {"300 K": 136, "600 K": 75, "900 K": 113}, "with_a_coefficient_of_at_least_100_microvolt_per_K": {"highest_power_factor_over_relaxation_time_1e10_W_per_m_K2_s": {"600 K": 13}, "doping_at_that_power_factor_per_cm3": {"600 K": 2e+20}, "seebeck_coefficient_at_that_power_factor_microvolt_per_K": {"600 K": 135}}, "gap_of_these_bands_eV": 0.81}, "structure": {"cell": {"a": 5.937, "b": 5.948, "c": 6.016, "beta": 112.01}, "sites": [["Ru", "4e", 0.2355, 0.0098, 0.2102], ["P", "4e", 0.3553, 0.1282, 0.6203], ["Se", "4e", 0.1657, 0.6234, 0.308]], "relaxed_in": "r²SCAN", "starting_structure": "a calculated one from the Materials Project"}, "ground_state": {"method": "r²SCAN", "program": "dft", "energy_above_hull_meV_per_atom": 157, "magnetic_order": "none"}, "notes_on_the_results": {"notes": ["The bands are r²SCAN's, corrected by a fit to HSE06's own levels at 40 k-points. Near the edges the fit misses a point that is left out of it by about 5 meV, on average.", "The bands have a gap of 0.81 eV, against a gap of 0.34 eV in r²SCAN with spin–orbit coupling. HSE06 was made self-consistent on a thin k-mesh, which can widen a narrow gap by about 0.05 eV.", "Within 0.3 eV of their top, the valence bands have maxima at the zone-boundary point k = (0.5, 0, 0) (one valley). Here k is in the reciprocal axes of the conventional cell. Valleys with a barrier of under 15 meV between them count as one.", "The undoped crystal's own electrons and holes change the coefficient by 10 μV/K or more up to 10¹⁸ per cm³ at 900 K, and the second set's often at heavier doping and lower temperature too. Those values hang on the gap, and on giving electrons and holes the same relaxation time.", "The undoped values hang on the gap, and the coefficient above all on the assumption that electrons and holes have the same relaxation time. At 600 K they hold only for a perfect crystal, since a real one's defects can outnumber so few carriers. At 300 K the gap is too wide for the sums to give them.", "The highest power factor is sought among the dopings of 10¹⁷ to 10²¹ per cm³ that give the coefficient the carriers' own sign, and leave the Fermi level within 0.5 eV of the gap. At 600 and 900 K it is still rising at one of those limits. At 600 K its coefficient is under 100 μV/K in size, so the carriers' own conduction of heat would leave a poor thermoelectric.", "The remaining notes are on the crystal's structure and ground state.", "The crystal lies 157 meV per atom above another structure of this formula, one from our own calculations in space group P2_1/c too but with its atoms arranged differently.", "In r²SCAN, a gap as narrow as this crystal's is often half the real one, or less."]}, "run_times": {"this_property": ["r²SCAN+SOC single point with band energies, 9 runs (12 atoms, 96 k-points): from 16 s (bands at 10 k-points) to 44 s (bands at 96 k-points) on 16 vCPUs (AMD EPYC), summing to 4.3 min.", "Gaussian-process model of a hybrid's correction to the bands, 3 runs: 1 to 2 s each on 4 vCPUs (AMD EPYC), summing to 5 s.", "HSE06+SOC single point with band energies, 3 runs (12 atoms, 3×3×3 k-mesh, light settings): from 2.3 min to 2.3 min (both of those: bands at 9 k-points) on 16 vCPUs (AMD EPYC), summing to 7.0 min.", "BoltzTraP2, band interpolation and Boltzmann transport (12 atoms, 9 bands, 428 irreducible k-points): 6 s on 4 vCPUs (AMD EPYC).", "BoltzTraP2, band interpolation and search for valleys (12 atoms, 9 bands, 428 irreducible k-points): 4 s on 4 vCPUs (AMD EPYC).", "Together these used 3.0 vCPU-hours."]}}